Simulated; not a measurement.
{"material": "Hf0.25Zr0.75O2 with Ba on 3.12% of the cation sites and compensating vacancies on 1.56% of the O sites, stress-free", "series": ["Fluorite oxides with 1 Ba on cation sites and 1 anion vacancy, in a cell of 32 formula units, stress-free: the host changes", "Hf0.25Zr0.75O2 with 1 X on cation sites and 1 anion vacancy, in a cell of 32 formula units, stress-free: the element X changes", "Hf0.25Zr0.75O2 with n Ba on cation sites and n anion vacancies, in a cell of 32 formula units, stress-free: the number n changes"], "method": "Plane-wave PAW DFT in our DFT code, with static nuclei, in a neutral periodic cell of 32 formula units, Zr24Hf7BaO63. Structures were searched with the learned potential PET-MAD, which also proposed the steps, and relaxed on r²SCAN+rVV10's forces at the k-point (¼, ¼, ¼). Values in r²SCAN, PBEsol and LDA are each relaxed again in that functional, on its own lattice, and HSE06's are single points on the r²SCAN+rVV10 structures. Energies, gaps and charges are taken on four k-points that include Γ, after a search for lower electronic states, which also tries spin in the main method, and in the others if the gap is narrow. A gap is between the last filled and the first empty level there, a defect's included. The smooth cutoff is centred at 570 eV, or 510 eV in HSE06. The cell's edges are free and its angles held. The polar phase's long axis is a, its polar and spacer layers alternate along b, and its polar axis is c. Space groups are those of the pure oxides. The starting state was tested for a plateau by relaxing its atoms further, towards 0.001 eV/Å, and then its cell if they moved, and any fall of over 0.5 meV per formula unit was kept. The reversed states and any minimum on a route weren't tested so. The cations are in one fixed quasi-random arrangement. Coordinations are Hoppe's effective ones, with their weighted bond lengths. The dopants' and vacancies' sites aren't searched again in the reversed state, so it can differ in energy. Uniform reversal is a climbing elastic band on which the rows of anions along c are held in step, as is the ions' net shift along a and b. The atoms are otherwise free. A barrier is its top over the starting state. That top wasn't tested for a second unstable direction, so a lower way may lie beside it. The polarisation is half the charge that a reversal moves along c, by Berry phases. Those phases, and the images' and the reversed state's energies, are at (¼, ¼, ¼). The steepest slope is the field along c at which the band's own path would run downhill throughout. Nothing is relaxed in a field, so it only estimates the intrinsic coercive field. Real films switch by nuclei and moving walls, at lower fields. The free path holds no atoms, and its barrier depends on the cell's size. It was searched with PET-MAD, on which its way between the saddles rests. The other methods have only the saddle that is highest in the main one.", "known_errors": ["The checks against measurements give mean differences, for r²SCAN+rVV10 unless another method is named. Our marks were set beforehand. A value's is in brackets, and changes between compositions or stresses have to be within 50% of their size, with 80% going the right way.", "The polarisation by the tetragonal route, against spontaneous ones inferred from Y-doped HfO2 films: 12% off on 3 values (mark 20%). This met our marks.", "That polarisation, against √3 times the remanent one of (111) HfO2 films with Ce, Y or Zr: 2.1 times as large on 5 values (mark 20%); the changes are 46% off; 2 of 2 go the right way. This missed our marks. A remanent value counts only the part of a film that is polar and switches.", "The steepest slope of a uniform reversal's energy against its polarisation, on the route where it's least, against the coercive fields along c of (111) HfO2 films with Ce, Y or Zr: 7.7 times as large on 5 values (mark 50%). This missed our marks. Films switch by nuclei and moving walls.", "Barriers have no measured values. Other dopants weren't checked, nor the effects of vacancies or strain.", "VASP's r²SCAN+rVV10 differs by 4% on 22 barriers (of 74 meV per formula unit on average).", "In undoped crystals, on 24 barriers (of 106 meV per formula unit on average), the differences from the RPA are 5% for r²SCAN+rVV10, 7% for r²SCAN, 5% for PBEsol, 9% for LDA and 12% for HSE06.", "The free path is searched twice, the second time harder, and the lower sound one is kept. ", "Our DFT code warns that the Berry phases' mesh is coarse, but 2×2×4 k-points changed 15 polarisations by 0.3% at most.", "Another quasi-random arrangement of the dopants changed 48 uniform barriers by 11% on average, and 37 meV per formula unit at most."], "starting_state": {"r²SCAN+rVV10": {"a_b_c_A": [5.282, 5.052, 5.101], "volume_per_cation_site_A3": 34.03, "by_element": {"Ba": {"coordination": 7.0, "bond_A": 2.6, "bader_charge_e": 1.53}, "Zr": {"coordination": 6.6, "bond_A": 2.143, "bader_charge_e": 2.68}, "Hf": {"coordination": 6.7, "bond_A": 2.132, "bader_charge_e": 2.73}, "O": {"coordination": 3.3, "bond_A": 2.14, "bader_charge_e": -1.35}}, "mean_anion_shifts_from_fluorite_A": {"tetragonal_along_a": 0.355, "polar_along_c": 0.29, "antipolar_along_c": 0.286}}, "gap_eV": {"r²SCAN+rVV10": 4.23, "HSE06": 5.31}}, "uniform_reversal": {"by the tetragonal structure": {"motion": "The threefold oxygens go back through their fluorite sites, and the same layers end polar.", "no_band_to_a_reversed_state": "In r²SCAN+rVV10 the reversed state relaxed to a structure nearer to the tetragonal phase. It ended 0.31 Å rms from the pure tetragonal phase, with 2 atoms over 0.7 Å from its sites, and 42% of the way to the polar phase.", "r²SCAN+rVV10": {"tetragonal_minimum": "a distorted one, in which only 41% of the Hf and Zr that could have eight bonds keep them", "anions'_mean_travel_against_the_cations_A": 0.237, "effective_charge_of_an_anion_over_that_travel_e": -1.95, "images": {"charge_switched_uC_per_cm2": [0.0, 5.4, 11.1, 17.9, 25.8, 34.4, 42.8], "energy_meV_per_formula_unit": [0.0, 7.9, 22.3, 32.4, 35.9, 33.5, 30.8], "largest_force_left_eV_per_A": 0.02}}, "top": {"r²SCAN+rVV10": {"a_b_c_A": [5.24, 5.104, 5.117], "volume_per_cation_site_A3": 34.22, "by_element": {"Ba": {"coordination": 7.8, "bond_A": 2.617, "bader_charge_e": 1.54}, "Zr": {"coordination": 6.4, "bond_A": 2.135, "bader_charge_e": 2.69}, "Hf": {"coordination": 6.5, "bond_A": 2.134, "bader_charge_e": 2.73}, "O": {"coordination": 3.2, "bond_A": 2.137, "bader_charge_e": -1.35}}, "mean_anion_shifts_from_fluorite_A": {"tetragonal_along_a": 0.293, "polar_along_c": 0.144, "antipolar_along_c": 0.118}}, "gap_eV": {"r²SCAN+rVV10": 4.4, "HSE06": 5.53}}}, "with the layers changing roles": {"motion": "The spacer layers turn polar as the polar ones turn into spacers. Halfway is the Pbcn structure, or the tetragonal one where the antipolar shift vanishes.", "barrier_meV_per_formula_unit": {"r²SCAN+rVV10": 60.0, "r²SCAN": 56.9, "PBEsol": 56.1, "LDA": 56.1, "HSE06": 54.4}, "polarisation_uC_per_cm2": {"r²SCAN+rVV10": 48.6, "r²SCAN": 46.6, "PBEsol": 49.2, "LDA": 51.4}, "steepest_slope_as_a_field_there_and_back_MV_per_cm": {"r²SCAN+rVV10": [9.6], "r²SCAN": [10.6, 9.4], "PBEsol": [10.7, 9.2], "LDA": [10.4, 8.6]}, "reversed_state's_energy_meV_per_formula_unit": {"r²SCAN+rVV10": 27.5, "r²SCAN": 24.6, "PBEsol": 25.5, "LDA": 28.9}, "antipolar_shift_near_halfway_A": {"r²SCAN+rVV10": 0.05, "r²SCAN": 0.04, "PBEsol": 0.04, "LDA": 0.04}, "r²SCAN+rVV10": {"anions'_mean_travel_against_the_cations_A": 0.535, "effective_charge_of_an_anion_over_that_travel_e": -1.96, "images": {"charge_switched_uC_per_cm2": [0.0, 3.6, 8.7, 14.8, 21.6, 28.8, 36.2, 45.1, 57.4, 65.7, 72.0, 79.9, 85.8, 91.6, 97.2], "energy_meV_per_formula_unit": [0.0, 2.1, 10.1, 23.9, 38.1, 47.6, 50.1, 47.7, 49.7, 57.0, 59.9, 54.0, 42.9, 32.2, 27.5], "largest_force_left_eV_per_A": 0.04}}, "top": {"r²SCAN+rVV10": {"a_b_c_A": [5.25, 5.104, 5.109], "volume_per_cation_site_A3": 34.23, "by_element": {"Ba": {"coordination": 6.9, "bond_A": 2.555, "bader_charge_e": 1.54}, "Zr": {"coordination": 6.2, "bond_A": 2.133, "bader_charge_e": 2.69}, "Hf": {"coordination": 6.3, "bond_A": 2.126, "bader_charge_e": 2.73}, "O": {"coordination": 3.1, "bond_A": 2.134, "bader_charge_e": -1.35}}, "mean_anion_shifts_from_fluorite_A": {"tetragonal_along_a": 0.304, "polar_along_c": -0.097, "antipolar_along_c": 0.111}}, "gap_eV": {"r²SCAN+rVV10": 4.27, "HSE06": 5.37}}}, "across the cation planes": {"motion": "The threefold oxygens go on through a plane of cations, by the Pbcm structure. That moves charge the opposite way to the other two routes.", "barrier_meV_per_formula_unit": {"r²SCAN+rVV10": 132.5, "r²SCAN": 143.4, "PBEsol": 135.7, "LDA": 133.3, "HSE06": 162.0}, "polarisation_uC_per_cm2": {"r²SCAN+rVV10": 63.6, "r²SCAN": 65.0, "PBEsol": 63.7, "LDA": 63.3}, "steepest_slope_as_a_field_there_and_back_MV_per_cm": {"r²SCAN+rVV10": [14.9, 15.3], "r²SCAN": [15.6, 16.3], "PBEsol": [15.5, 16.3], "LDA": [15.8, 16.7]}, "reversed_state's_energy_meV_per_formula_unit": {"r²SCAN+rVV10": 0.4, "r²SCAN": 0.5, "PBEsol": 0.2, "LDA": 0.2}, "r²SCAN+rVV10": {"anions'_mean_travel_against_the_cations_A": 0.674, "effective_charge_of_an_anion_over_that_travel_e": -2.04, "images": {"charge_switched_uC_per_cm2": [0.0, 8.4, 19.5, 33.0, 48.0, 64.2, 80.2, 94.9, 107.9, 118.8, 127.3], "energy_meV_per_formula_unit": [0.0, 8.4, 36.7, 78.8, 116.8, 132.2, 116.9, 79.1, 37.0, 8.7, 0.4], "largest_force_left_eV_per_A": 0.06}}, "top": {"r²SCAN+rVV10": {"a_b_c_A": [5.31, 4.998, 5.02], "volume_per_cation_site_A3": 33.31, "by_element": {"Ba": {"coordination": 7.3, "bond_A": 2.624, "bader_charge_e": 1.52}, "Zr": {"coordination": 6.0, "bond_A": 2.126, "bader_charge_e": 2.67}, "Hf": {"coordination": 6.0, "bond_A": 2.105, "bader_charge_e": 2.72}, "O": {"coordination": 3.0, "bond_A": 2.11, "bader_charge_e": -1.34}}, "mean_anion_shifts_from_fluorite_A": {"tetragonal_along_a": 0.358, "polar_along_c": 0.62, "antipolar_along_c": 0.62}}, "gap_eV": {"r²SCAN+rVV10": 3.89, "HSE06": 4.93}}}}, "easiest_uniform_route": {"r²SCAN+rVV10": "with the layers changing roles", "r²SCAN": "with the layers changing roles", "PBEsol": "with the layers changing roles", "LDA": "with the layers changing roles", "HSE06": "with the layers changing roles"}, "lowest_free_path_found": {"search": "PET-MAD relaxed 8 paths, towards 2 reversed states. The one that was kept, by its r²SCAN+rVV10 top, began as the route across the cation planes, taken by single rows of oxygen. It has 7 high summits in PET-MAD, of which r²SCAN+rVV10 refined 2.", "barrier_meV_per_formula_unit": {"r²SCAN+rVV10": 50.1, "r²SCAN": 54.2, "PBEsol": 49.5, "LDA": 49.4}, "PET-MAD": {"deepest_well_on_the_way_under_both_polar_states_meV_per_formula_unit": 13}, "r²SCAN+rVV10": {"barrier_eV_per_cell": 1.6, "barrier_over_the_lowest_uniform_one": 0.84, "rows_of_oxygen_at_the_top": {"under a fifth of the way": 0, "on their way": 3, "over four fifths of the way": 5}}, "top": {"r²SCAN+rVV10": {"a_b_c_A": [5.274, 5.021, 5.099], "volume_per_cation_site_A3": 33.76, "by_element": {"Ba": {"coordination": 7.1, "bond_A": 2.611, "bader_charge_e": 1.53}, "Zr": {"coordination": 6.5, "bond_A": 2.141, "bader_charge_e": 2.68}, "Hf": {"coordination": 6.6, "bond_A": 2.127, "bader_charge_e": 2.73}, "O": {"coordination": 3.3, "bond_A": 2.135, "bader_charge_e": -1.35}}, "mean_anion_shifts_from_fluorite_A": {"tetragonal_along_a": 0.326, "polar_along_c": 0.81, "antipolar_along_c": 0.808}}, "gap_eV": {"r²SCAN+rVV10": 4.2, "HSE06": 5.27}}}, "changes": {"from": "Hf0.25Zr0.75O2, stress-free", "the barrier to uniform reversal with the layers changing roles, in meV per formula unit": "Not compared, as the two cases' bands pass by different structures halfway.", "the barrier to uniform reversal across the cation planes, in meV per formula unit": {"r²SCAN+rVV10": -6.1, "r²SCAN": -8.6, "PBEsol": -7.9, "LDA": -6.2, "HSE06": -10.6, "methods_agree_on_the_sign": "yes"}, "the barrier on the lowest free path found, in meV per formula unit": {"r²SCAN+rVV10": -1.0, "r²SCAN": 4.1, "PBEsol": 0.2, "LDA": 3.7, "methods_agree_on_the_sign": "too close to tell", "note": "The two paths lead to different reversed states, by different routes, which the methods can rank differently. The two paths differ in kind, as only one has its rows in step at its top."}, "the polarisation that reverses across the cation planes, in μC/cm²": {"r²SCAN+rVV10": -3.3, "r²SCAN": -3.2, "PBEsol": -2.9, "LDA": -3.1, "methods_agree_on_the_sign": "yes"}}, "r²SCAN+rVV10_structure_at_the_top_with_the_layers_changing_roles": {"cell_A": [[10.5, 0.0, 0.0], [0.0, 10.208, 0.0], [0.0, 0.0, 10.219]], "fractional_positions": {"Ba": "0.9837 0.9807 0.9978", "Zr": "0.0097 0.0014 0.5305; 0.9873 0.2477 0.2699; 0.0107 0.5001 0.0354; 0.0089 0.4917 0.5216; 0.9879 0.7589 0.2817; 0.0178 0.7315 0.7557; 0.2347 0.9941 0.2717; 0.2512 0.0045 0.7704; 0.2563 0.2476 0.0261; 0.2572 0.2546 0.5223; 0.2431 0.4972 0.2759; 0.2490 0.4959 0.7832; 0.2615 0.7536 0.0302; 0.5112 0.0041 0.0234; 0.5032 0.9981 0.5242; 0.5039 0.4954 0.5259; 0.4917 0.7539 0.2779; 0.4978 0.7458 0.7656; 0.7387 0.0016 0.2769; 0.7606 0.2634 0.5284; 0.7412 0.4978 0.2831; 0.7505 0.5126 0.7830; 0.7463 0.7444 0.0359; 0.7603 0.7639 0.5342", "Hf": "0.9915 0.2665 0.7806; 0.2567 0.7587 0.5253; 0.4877 0.2513 0.2739; 0.4941 0.2578 0.7725; 0.5064 0.4987 0.0275; 0.7422 0.0217 0.7629; 0.7513 0.2583 0.0315", "O": "0.1590 0.1185 0.1340; 0.0794 0.1098 0.3750; 0.1725 0.1009 0.6088; 0.1067 0.1269 0.8502; 0.1011 0.3674 0.1522; 0.1464 0.3712 0.4007; 0.1064 0.3665 0.6473; 0.1491 0.3700 0.9011; 0.1679 0.6043 0.1262; 0.0850 0.6135 0.3820; 0.1562 0.6204 0.6406; 0.0989 0.6098 0.8852; 0.1160 0.8496 0.1598; 0.1429 0.8705 0.4049; 0.1110 0.8684 0.6455; 0.1683 0.8593 0.8852; 0.4121 0.1433 0.1251; 0.3335 0.1419 0.3730; 0.4109 0.1384 0.6328; 0.3509 0.1353 0.8829; 0.3529 0.3840 0.1479; 0.3965 0.3828 0.3993; 0.3553 0.3812 0.6501; 0.4018 0.3834 0.8979; 0.4119 0.6395 0.1334; 0.3336 0.6402 0.3821; 0.4049 0.6346 0.6304; 0.3516 0.6331 0.8834; 0.3563 0.8900 0.1458; 0.3918 0.8821 0.4003; 0.3608 0.8792 0.6469; 0.4249 0.8791 0.8951; 0.6565 0.1135 0.1305; 0.5786 0.1071 0.3738; 0.6532 0.1275 0.6241; 0.5965 0.1279 0.8794; 0.5997 0.3641 0.1475; 0.6434 0.3662 0.4007; 0.6070 0.3801 0.6546; 0.6515 0.3882 0.9041; 0.6543 0.6066 0.1397; 0.5829 0.6109 0.3844; 0.6553 0.6305 0.6440; 0.6029 0.6350 0.8980; 0.5980 0.8636 0.1433; 0.6442 0.8667 0.4006; 0.6111 0.8827 0.6545; 0.7056 0.9005 0.9127; 0.8910 0.1507 0.1357; 0.8301 0.1406 0.3844; 0.9115 0.1452 0.6319; 0.8397 0.1582 0.8724; 0.8488 0.3919 0.1491; 0.8950 0.3826 0.4007; 0.8558 0.3913 0.6532; 0.8995 0.4024 0.8990; 0.9104 0.6404 0.1324; 0.8308 0.6417 0.3860; 0.9088 0.6361 0.6254; 0.8528 0.6708 0.8764; 0.8414 0.8690 0.1661; 0.8935 0.8852 0.4111; 0.8657 0.8876 0.6713"}}, "run_times": ["tighter r²SCAN+rVV10 relaxations of the phases in our DFT code, 4 runs (95 atoms): 55 to 78 s each on 8 vCPUs (AMD EPYC 9755).", "one route's r²SCAN+rVV10 relaxations and elastic bands in our DFT code, with starts and steps from PET-MAD, 3 runs (95 atoms): 839 to 1,716 s each on 8 vCPUs (AMD EPYC 9755).", "a search for paths with PET-MAD, and its r²SCAN+rVV10 saddles in our DFT code, 2 runs (95 atoms): 721 to 1,406 s each on 16 vCPUs (AMD EPYC 9755, Intel Xeon 6975P-C).", "r²SCAN+rVV10 single points in our DFT code, with a search for lower electronic states and Bader charges (95 atoms): 1,760 s on 8 vCPUs (AMD EPYC 9755).", "the phases, bands and saddle relaxed again in r²SCAN, in our DFT code, with steps from PET-MAD (95 atoms): 1,061 s on 8 vCPUs (AMD EPYC 9755).", "tighter r²SCAN relaxations of the phases in our DFT code (95 atoms): 237 s on 8 vCPUs (AMD EPYC 9755).", "r²SCAN single points in our DFT code, with a search for lower electronic states (95 atoms): 577 s on 8 vCPUs (AMD EPYC 9755).", "the phases, bands and saddle relaxed again in PBEsol, in our DFT code, with steps from PET-MAD (95 atoms): 779 s on 8 vCPUs (AMD EPYC 9755).", "tighter PBEsol relaxations of the phases in our DFT code (95 atoms): 210 s on 8 vCPUs (AMD EPYC 9755).", "PBEsol single points in our DFT code, with a search for lower electronic states (95 atoms): 130 s on 8 vCPUs (AMD EPYC 9755).", "the phases, bands and saddle relaxed again in LDA, in our DFT code, with steps from PET-MAD (95 atoms): 966 s on 8 vCPUs (AMD EPYC 9755).", "tighter LDA relaxations of the phases in our DFT code (95 atoms): 138 s on 8 vCPUs (AMD EPYC 9755).", "LDA single points in our DFT code, with a search for lower electronic states (95 atoms): 127 s on 8 vCPUs (AMD EPYC 9755).", "HSE06 single points in our DFT code, with a search for lower electronic states, 2 runs (95 atoms): 13 to 63 s each on one H100.", "r²SCAN+rVV10 single points in our DFT code, with a search for lower electronic states and Berry phases (95 atoms): 1,819 s on 8 vCPUs (AMD EPYC 9755).", "r²SCAN single points in our DFT code, with a search for lower electronic states and Berry phases (95 atoms): 1,312 s on 8 vCPUs (AMD EPYC 9755).", "PBEsol single points in our DFT code, with a search for lower electronic states and Berry phases (95 atoms): 367 s on 8 vCPUs (AMD EPYC 9755).", "LDA single points in our DFT code, with a search for lower electronic states and Berry phases (95 atoms): 358 s on 8 vCPUs (AMD EPYC 9755)."]}